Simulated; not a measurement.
{"formula": "NaTlPu2Cl8", "space_group": "P2/m", "property": "relaxed structure and formation energy", "method": {"name": "r²SCAN+U (U = 1 eV on Pu)", "program": "dft", "known_error": "On 18 oxides and halides of Np and Pu in our tests, each left out of the fit of its elements' energies, it missed measured formation enthalpies by 0.04 eV per atom on average, but, partly against estimated enthalpies, it put some halides 0.05 to 0.27 too low."}, "notes": ["The values with spin–orbit coupling rest on a further run, with no atom moved and the spins started along c. All the others leave it out.", "The hull is built from a list of measured and predicted phases of these elements, in the same method. Most of those were relaxed by a learned potential and then loosely by DFT, which in a few left the potential's cell as it was.", "The energies of the metals with a U, and of O₂, F₂ and Cl₂, each have a shift that is fitted to measured formation enthalpies.", "The density takes Pu's mass number as 244.", "A label such as Cl1 counts that element's sites, in the structure's order.", "The formation energy is relative to bcc Na, hcp Tl, Pu's fitted energy and Cl₂'s fitted energy.", "Our list of phases has no other structure of this formula, so none was compared.", "The moments on plutonium are the spins alone, without the orbital moment, which opposes the spin and is usually as large or larger. The real moments on plutonium, and their order, may be quite different, or they may vanish. With five 5f electrons plutonium's real moment is about 1 μB at most, and with six it is zero, so a larger spin here doesn't mean a larger real moment.", "Plutonium has no stable isotope, so this crystal is radioactive.", "The formation energy isn't corrected for spin–orbit coupling.", "In our tests on NpO₂ and PuO₂, the gap in r²SCAN+U was 0.9 to 1.4 eV too narrow (against the measured gaps in McCleskey et al., J. Appl. Phys. 113, 013515, 2013).", "With spin–orbit coupling a gap in r²SCAN+U is usually too narrow, so it needn't be nearer the real one than the gap without.", "r²SCAN+U can choose the wrong magnetic order, or give one to a crystal that really has none."], "caution": "Some of these results are doubtful; see the notes after them.", "structure": {"cell": {"a": 6.619, "b": 8.678, "c": 6.674, "beta": 93.46}, "sites": [["Na", "1a", 0, 0, 0], ["Tl", "1b", 0, 0.5, 0], ["Pu", "2l", 0.5, 0.244, 0.5], ["Cl", "2m", 0.2795, 0, 0.6482], ["Cl", "2n", 0.2826, 0.5, 0.6249], ["Cl", "4o", 0.2566, 0.2254, 0.1666]], "relaxed_in": "r²SCAN+U (U = 1 eV on Pu)", "before_relaxation": {"source": "a calculated one from the Alexandria database", "space_group": "P2/m", "cell": {"a": 6.72, "b": 8.56, "c": 6.907, "beta": 93.77}, "sites": [["Na", "1a", 0, 0, 0], ["Tl", "1b", 0, 0.5, 0], ["Pu", "2l", 0.5, 0.2447, 0.5], ["Cl", "2m", 0.2884, 0, 0.6486], ["Cl", "2n", 0.2917, 0.5, 0.6332], ["Cl", "4o", 0.2511, 0.2271, 0.1835]]}}, "values": {"formation_energy_eV_per_atom": -2.138, "energy_above_hull_meV_per_atom": 62, "band_gap_eV": 2.02, "gap_is_direct": true, "least_direct_gap_eV": 2.02, "density_g_per_cm3": 4.34, "volume_Å3_per_atom": 31.89, "magnetic_order": "antiferromagnetic", "kind_of_order_is_decided_in_this_method": true, "net_moment_μB_per_formula_unit": 0.0, "band_gap_with_spin_orbit_eV": 1.84, "dimensions_of_bonding": 3, "is_polar": false, "nearest_neighbours_Å": {"Pu–Cl": 2.67, "Na–Cl": 2.78, "Tl–Cl": 3.09}, "neighbours": {"Na": "6 Cl (4 at 2.78 and 2 at 3.08 Å) [NaCl₆ octahedron, uneven bonds, angles 86 to 94°]", "Tl": "6 Cl (4 at 3.09 and 2 at 3.21 Å) [TlCl₆ octahedron, angles 79 to 101°]", "Pu": "6 Cl (2 at 2.67, 2 at 2.79 and 2 at 2.80 Å) [PuCl₆ octahedron, angles 75 to 102°]", "Cl1": "2 Pu at 2.79 Å (99° apart) and 1 Na at 3.08 Å", "Cl2": "2 Pu at 2.80 Å (105° apart) and 1 Tl at 3.21 Å", "Cl3": "1 Pu at 2.67 Å, 1 Na at 2.78 Å and 1 Tl at 3.09 Å"}, "lowest_mixture_of_other_formulas": [{"formula": "PuCl3", "space_group": "P6_3/m", "share_of_atoms": 0.5, "formation_energy_eV_per_atom": -2.461, "structure_is_from": "the Materials Project"}, {"formula": "Tl2PuCl5", "space_group": "Pnma", "share_of_atoms": 0.333, "formation_energy_eV_per_atom": -1.865, "structure_is_from": "Alexandria"}, {"formula": "NaCl", "space_group": "Fm-3m", "share_of_atoms": 0.167, "formation_energy_eV_per_atom": -2.086, "structure_is_from": "the Materials Project"}], "energy_above_that_mixture_meV_per_atom": 62}, "notes_on_the_results": {"notes": ["DFT reaches this structure both by itself and after a learned potential has taken the relaxation's first steps. No distortion of lower symmetry was looked for, except any that an order of spins or orbitals brings, so the crystal may be unstable against one.", "The lowest orders that were compared lie within 1 meV per magnetic atom of each other, so in this method the crystal would order only below about 10 K, if at all, unless other pairs of spins couple more strongly.", "Through its 6 Cl, Na shares edges with 2 Tl, and corners with 8 Pu. Through its 6 Cl, Tl shares edges with 2 Na, and corners with 8 Pu. Through its 6 Cl, Pu shares edges with 2 Pu, and corners with 4 Na and 4 Tl.", "Occupations of the f shells' natural orbitals, out of 1 for each spin, with U = 1 eV on Pu: Pu, majority 1.00, 0.99 × 4, 0.08, 0.06 and minority 0.05, 0.04, 0.03, 0.02, 0.01 × 2, 0.00. These 5f orbitals are found without spin–orbit coupling, which would mix them, so the real states are combinations of them.", "The electrons with a U may settle in several states, and this is the lowest that a search found in this cell.", "The band gap is direct, at the zone-boundary point k = (0.5, 0, 0). The conduction bands are as low at the zone-boundary point k = (0.5, 0, −0.5), to within 0.01 eV. Here k is in the reciprocal axes of the conventional cell."]}, "run_times": {"relaxation_and_ground_state": ["The learned potential PET-OMat, first guess at the structure, which DFT may not use (12 atoms): 9 s on 4 vCPUs (AMD EPYC).", "r²SCAN+U single point, 25 runs (spin-polarised): from 44 s (12 atoms, 16 k-points, light settings) to 2.8 min (24 atoms, 12 k-points, light settings) on 4 vCPUs (Intel Xeon), summing to 31 min.", "r²SCAN+U search for the lowest filling of the orbitals, 3 runs (12 atoms, 8 k-points, spin-polarised, light settings): 49 s to 3.0 min each on 4 vCPUs (Intel Xeon), summing to 4.6 min.", "r²SCAN+U relaxation, 5 runs (12 atoms, spin-polarised): from 35 s (16 k-points, 4 steps) to 3.5 min (36 k-points, 20 steps) on 16 vCPUs, summing to 8.2 min.", "r²SCAN+U single point with band energies, 2 runs (12 atoms, 96 k-points, spin-polarised): 51 s (bands at 69 k-points) and 97 s (bands at 50 k-points) on 16 vCPUs.", "r²SCAN+U single point with band energies (12 atoms, 16 k-points, bands at 14 k-points, spin-polarised): 62 s on 4 vCPUs (Intel Xeon).", "r²SCAN+U+SOC single point with band energies, 2 runs (12 atoms, 16 k-points): 2.1 min (bands at 14 k-points) and 21 min (with a search for the band edges over many further k-points) on 16 vCPUs (Intel Xeon).", "Together these used 12 vCPU-hours."]}}